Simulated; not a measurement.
{"formula": "Sb2Se3", "space_group": "Pnma", "property": "point defect", "of": {"defect": "Ga on Sb's site", "site": ["Sb", "4c", 0.3552, 0.25, 0.9615]}, "method": {"name": "r²SCAN+rVV10 supercell at one k-point, searched from several starting structures in PBEsol, corrected for its size, and set against HSE06's band edges, with the energies of the states that are stable or nearly so from a larger supercell of 120 atoms", "program": "VASP 6.6.1, with our DFT code for the band edges and the permittivity, and pydefect 0.10.1 for the correction", "known_error": "This sort of defect wasn't checked systematically, but donors' levels deeper than 0.1 eV were 0.4 eV from measured ones on average, and anion vacancies' 0.6 eV; formation energies were 0.5 eV off for Schottky and Frenkel pairs, nearly all in halides, and a like calculation of neutral oxygen vacancies was 0.8 eV off; those tests had no larger supercell."}, "notes": ["Only the nearest neighbours are listed, so longer bonds may be left out. An element's sites are numbered in the order in which the structure lists them.", "The remaining notes are on the crystal's structure and ground state.", "Without spin–orbit coupling, a narrow gap in r²SCAN+rVV10 of a compound of Sb, Te, Hg or Tl can be too wide as well as too narrow."], "caution": "Some of these results are doubtful; see the notes after them.", "structure": {"cell": {"a": 12.011, "b": 3.989, "c": 11.603}, "sites": [["Sb", "4c", 0.0302, 0.25, 0.1709], ["Sb", "4c", 0.3552, 0.25, 0.9615], ["Se", "4c", 0.0531, 0.25, 0.6287], ["Se", "4c", 0.2104, 0.25, 0.306], ["Se", "4c", 0.3721, 0.25, 0.5542]], "relaxed_in": "r²SCAN+rVV10", "starting_structure": "a measured one from the Crystallography Open Database"}, "values": {"host_band_gap_eV": 1.41, "stable_charges": [0, -2], "further_charges_may_be_stable": true, "transition_levels": [{"charges": "0/-2", "above_valence_band_eV": 1.2, "below_conduction_band_eV": 0.21}], "formation_energy_with_fermi_level_at_valence_band_top_eV": {"0": 0.73, "-1": 2.08, "-2": 3.13}, "formation_energy_with_fermi_level_in_mid_gap_eV": 0.73, "growth_for_these_energies": {"favours_the_defect": "most", "chemical_potentials_from_elements_at_0_K_eV": {"Ga": -1.13, "Sb": -0.12}, "in_equilibrium_with": ["solid Ga₂Se₃ from the Materials Project"]}, "capture_of_a_carrier": {"charge_before": -2, "captures": "hole", "zero_phonon_line_eV": 1.05, "relaxation_energy_eV": 0.54, "mean_phonon_energy_meV": 12, "huang_rhys_factor": 46.7, "classical_barrier_to_nonradiative_capture_eV": 0.12, "emission_peak_if_radiative_eV": 0.5, "emission_width_at_300_K_eV": 0.4}}, "ground_state": {"method": "r²SCAN+rVV10", "program": "our DFT code", "energy_above_hull_meV_per_atom": 0, "magnetic_order": "none"}, "notes_on_the_results": {"notes": ["Charges from 0 to −2 were calculated, in a supercell of 60 atoms whose images lie 11.6 Å apart. There, at one mean-value k-point, away from Γ, VASP relaxed 38 defect structures with PBEsol, and then, with r²SCAN+rVV10, the best at each charge that the defect held. A relaxation stops, often at its first step in the second functional, once it is predicted to gain under 4 meV more in the first or 8 meV in the second, and that gain is counted. One that runs out of steps may have up to 50 meV left. The size correction (after Kumagai and Oba) uses a static permittivity of 13 to 111 by axis. Each of two sites of Sb had its own search through the charges. The numbers here are for the site Sb2, on which the defect costs least in r²SCAN+rVV10, to within 0.05 eV, at a charge of 0.", "Aligned by the mean electrostatic potential, HSE06's valence-band top lies 0.17 eV below r²SCAN+rVV10's, and its conduction-band bottom 0.15 eV above r²SCAN+rVV10's, whose gap is 1.08 eV with the supercell's settings. These values leave out spin–orbit coupling, which narrows the ground state's gap by 0.08 eV. Unless it is said below, a deep level stays put while those edges move, so its depth changes by that edge's shift.", "With r²SCAN+rVV10, VASP also relaxed the states that are stable or nearly so in a larger supercell, of 120 atoms whose images lie 16.7 Å apart, and corrected them likewise. That changed their energies by −0.01 eV at 0, +0.01 eV at −1 and +0.04 eV at −2. The results include those changes, while the structures, the relaxation that follows a capture and any other state's energy are the first cell's. Counting from the valence-band top, the first cell alone gave (0/−2) at 1.17 eV.", "The level (0/−2) takes more than one electron at once (negative U), and there the charge −1 lies 0.15 eV higher.", "At a charge of −2, it has 7 Se at 2.77 to 3.30 Å, where Sb had 5 Se at 2.60 to 2.99 Å, and lies 0.3 Å off the site. At a charge of 0, it has 4 Se at 2.38 to 2.52 Å, where Sb had 5 Se at 2.60 to 2.99 Å (of which 1 Se is now 3.43 Å away), and lies 0.8 Å off the site.", "At a charge of −2 the defect can capture a hole from the valence-band top, which frees 1.05 eV. The atoms then move, by 8.2 amu^½ Å in mass-weighted distance, and give 0.54 eV to phonons, so the emission peaks at 0.50 eV. Of that relaxation, 0.08 eV is the correction for the cell's size, mostly for the ions' polarisation beyond it. The motion and its forces are only those within the cell. By the forces that set off that motion, the phonons' mean energy is 12 meV, and so the Huang–Rhys factor is 47. That makes the band 0.19 eV wide at half its height in the cold, and 0.40 eV at 300 K. The two states' parabolas cross 0.12 eV up, which is the classical barrier to capture without light. Any error in HSE06's gap passes into these energies. This capture is at the level (−1/−2), 1.05 eV above the valence-band top and 0.36 eV below the conduction-band bottom. That isn't among the levels above, since the state at a charge of −1 misses being stable by 0.15 eV where it comes nearest. In that state, with one unpaired electron and 42% of the atoms' spin on one Ga, it has 5 Se at 2.49 to 2.86 Å, where Sb had 5 Se at 2.60 to 2.99 Å, and lies 0.3 Å off the site. Stiff modes rule the phonons' mean energy, so the Huang–Rhys factor is a lower bound. In our tests in GaN, this method's emission peaks were 0.15 to 0.9 eV too low.", "No run was made at a positive charge, since the search stops where PBEsol shows no level of the defect's own for more holes, so such a state isn't ruled out. That near the conduction-band bottom, and at so high a charge, (0/−2) may not lie in the gap at all, given the error of the correction for the cell's size. Not every starting structure settled in the search for a distortion that traps a hole at a charge of −2, so a lower state at a charge of −1 may have been missed.", "The levels on the other site are only for information, and are from r²SCAN+rVV10's energies in the first supercell, counted from HSE06's valence-band top. On Sb1 it costs 0.18 eV more in mid-gap, and has (0/−2) at 1.04 eV.", "The functionals r²SCAN+rVV10, HSE06 and DD-RSH-CAM agree that this defect can turn negative (an acceptor level), and that it is stable at a charge of 0 and −2. A level counts here however deep it is, and needn't dope the crystal. Further charges may be stable in each. The one level that can be compared is (0/−2): r²SCAN+rVV10, HSE06 and DD-RSH-CAM put it 85%, 88% and 92% of the way up their gaps, and differ by 7% of the gap. These results aren't independent: each hybrid starts from r²SCAN+rVV10's structures and spins and tries no other charge, and r²SCAN+rVV10 takes HSE06's band edges.", "Across a series of dopants on Sb's site in this crystal, r²SCAN+rVV10, HSE06 and DD-RSH-CAM mostly agree on the trend of the levels that all three give as values. Among 8 dopants, 13 pairs of those levels have the same charges and lie at least 5% of the gap apart in some functional, and all three put 12 of these pairs in the same order. That leaves out any level that one of them doesn't settle, on which they may agree less. On whether a dopant can turn positive, negative, both or neither anywhere in the gap, they agree for 10 of the 10 whose stable charges all three give."]}, "run_times": {"this_property": ["Our DFT code, r²SCAN single point (20 atoms, 20 k-points): 16 s on 4 vCPUs (AMD EPYC).", "Our DFT code, r²SCAN single point (20 atoms, 84 k-points): 13 s on 16 vCPUs (AMD EPYC).", "Our DFT code, r²SCAN single point with band energies, 3 runs (20 atoms, 20 k-points): from 10 s (bands at 41 k-points) to 18 s (bands at 59 k-points) on 16 vCPUs (AMD EPYC), summing to 44 s.", "Our DFT code, r²SCAN single point with band energies (20 atoms, 32 k-points, bands at 4 k-points): 24 s on 4 vCPUs (AMD EPYC).", "Our DFT code, HSE06 single point with band energies (20 atoms, 32 k-points, bands at 4 k-points): 4.3 min on 32 vCPUs (AMD EPYC).", "Our DFT code, r²SCAN DFPT Γ-point phonons, permittivity and Born charges with their ground state (20 atoms, 40 k-points, 240-point k-mesh for the density and further k-points of its own for the field's response): 8.1 min on 16 vCPUs (AMD EPYC).", "Our DFT code, r²SCAN DFPT Γ-point phonons with their ground state (20 atoms, 162 k-points): 3.9 min on 16 vCPUs (AMD EPYC).", "pydefect, finite-size charge corrections, 22 runs: 2 to 4 s each on 4 vCPUs, summing to 61 s.", "Its runs, timed or not, include those on the perfect crystal, and any on an element, but not those behind its hull of competing phases."]}}